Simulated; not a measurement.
{"formula": "K2Mn(CO3)2", "space_group": "R-3m", "property": "refractive index and optical absorption", "method": {"name": "r²SCAN+U by independent particles, moved to HSE06's gap, without excitons, local fields, phonons or spin–orbit coupling", "program": "dft", "known_error": "We have no test on magnets, and in our tests on 54 other crystals with direct gaps over 1.2 eV, it missed the refractive index measured below the gap by 3% on average."}, "notes": ["In a magnet one shift for all transitions is crude, and those within an ion's own shell, which colour many such crystals, are missing.", "The onsets share the error of HSE06's gap. We have no test on such salts of divalent manganese, and in our tests on ten ionic halides without moments, to which it gave 4 to 6 eV, HSE06 was 1.1 to 2.6 eV narrower than the measured band gap.", "The remaining notes are on the crystal's structure and ground state.", "In our tests on oxides of divalent Mn or Ni, the gap in r²SCAN with a U was mostly too narrow, by up to 1.8 eV.", "r²SCAN+U can choose the wrong magnetic order, or give one to a crystal that really has none."], "values": {"refractive_index_at_long_wavelengths": 1.64, "electronic_permittivity": 2.69, "refractive_index_at_589_nm": 1.66, "refractive_index_at_589_nm_by_polarisation": {"across c": 1.71, "along c": 1.54}, "birefringence_at_long_wavelengths": 0.166, "birefringence_at_589_nm": 0.177, "abbe_number": 54, "onset_of_direct_absorption_at_1_per_μm_eV": 5.97, "onset_above_band_gap_eV": 0.65, "onset_of_direct_absorption_at_10_per_μm_eV": 6.26, "direct_absorption_at_589_nm_per_μm": 0, "efficiency_of_an_ideal_solar_cell_0.5_μm_thick_by_direct_absorption_percent": 0.0}, "structure": {"cell": {"a": 5.245, "c": 17.42}, "sites": [["K", "6c", 0, 0, 0.2103], ["Mn", "3a", 0, 0, 0], ["C", "6c", 0, 0, 0.4077], ["O", "18h", 0.1419, 0.8581, 0.5911]], "relaxed_in": "r²SCAN+U (U = 1.7 eV on Mn)", "starting_structure": "a calculated one from the Open Quantum Materials Database"}, "ground_state": {"method": "r²SCAN+U", "program": "dft", "energy_above_hull_meV_per_atom": 0, "magnetic_order": "antiferromagnetic"}, "notes_on_the_results": {"notes": ["Every transition is moved up by 1.03 eV, which makes the least direct gap 5.32 eV, as in HSE06. That is also its band gap.", "The transition across r²SCAN+U's least direct gap is forbidden or nearly so: its Kane energy 2|p|²/m is under 0.01 eV. The first transition at that point whose mean Kane energy is 1 eV or more lies 2.01 eV higher.", "Direct absorption that is under 1 per μm, but can still matter in a thick piece, begins at the least direct gap of 5.32 eV.", "Some polarisation reaches 1 per μm at 5.63 eV, and at 6.28 eV all of them do, a spread of 0.64 eV. By axis, it is first reached at 5.74 eV across c and 6.22 eV along c. In between, the strongest absorption falls back to 1.4 per μm, at 5.94 eV.", "Up to 12 eV, the mean ε₂, smoothed by 0.1 eV, has peaks of 1.3 at 7.0 eV and 3.1 at 8.6 eV."]}, "run_times": {"this_property": ["HSE06 single point with band energies (22 atoms, 18 k-points, bands at 6 k-points, spin-polarised): 44 s on 16 vCPUs (Intel Xeon).", "r²SCAN+U single point with independent-particle optics (22 atoms, 160 k-points, 149 bands, k·p interpolation between the k-points, spin-polarised): 90 s on 16 vCPUs (Intel Xeon).", "r²SCAN+U single point with independent-particle optics (22 atoms, 160 k-points, 1 k-point for the optics, 47 empty bands, spin-polarised): 36 s on 16 vCPUs (Intel Xeon).", "Together these used 45 vCPU-minutes."]}}